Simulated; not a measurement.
{"formula": "YNi2Zn3", "space_group": "P6/mmm", "property": "relaxed structure and formation energy", "method": {"name": "r²SCAN", "program": "dft", "known_error": "On alloys and other crystals with few anions or none in our tests, it missed measured formation enthalpies by 0.05 eV per atom and volumes by 1.5% on average. Its competing phases and elements may have used any of our builds. Put on one zero, their energies agreed within 0.13 meV per atom in nine of ten, but about one magnetic run in fifty ended in another state."}, "notes": ["A learned potential took the relaxation's first steps, and DFT finished it. No distortion of lower symmetry was looked for, except any that an order of spins or orbitals brings, so the crystal may be unstable against one.", "The hull is built from a list of measured and predicted phases of these elements, in the same method. Most of those were relaxed by a learned potential and then loosely by DFT, which in a few left the potential's cell as it was.", "In our tests the cohesive energies of 22 transition metals missed by 0.4 eV per atom on average, and a compound carries its elements' errors in proportion.", "The states at the Fermi level are averaged over about 0.1 eV.", "The formation energy is relative to hcp Y (ferromagnetic in r²SCAN, unlike the real metal; the moments lower that metal by about 40 meV per Y atom), ferromagnetic fcc Ni and hcp Zn.", "Our list of phases has no other structure of this formula, so none was compared."], "values": {"formation_energy_eV_per_atom": -0.406, "energy_above_hull_meV_per_atom": 0, "cohesive_energy_eV_per_atom": 3.38, "band_gap_eV": 0.0, "states_at_fermi_level_per_eV_per_atom": 0.56, "unenhanced_sommerfeld_coefficient_mJ_per_K2_per_mol_of_atoms": 1.32, "density_g_per_cm3": 7.41, "volume_Å3_per_atom": 15.04, "magnetic_order": "none", "dimensions_of_bonding": 3, "is_polar": false, "nearest_neighbours_Å": {"Ni–Zn": 2.49, "Y–Ni": 2.94}, "neighbours": {"Y": "6 Ni at 2.94 Å and 12 Zn at 3.24 Å", "Ni": "6 Zn at 2.49 Å, 3 Y at 2.94 Å and 3 Ni at 2.94 Å", "Zn": "4 Ni at 2.49 Å, 4 Zn at 2.54 Å and 4 Y at 3.24 Å [icosahedron]"}, "lowest_mixture_of_other_formulas": [{"formula": "Y2Ni5Zn5", "space_group": "Pmmm", "share_of_atoms": 0.723, "formation_energy_eV_per_atom": -0.395, "structure_is_by_analogy": true}, {"formula": "Y2Ni3Zn14", "space_group": "R-3m", "share_of_atoms": 0.202, "formation_energy_eV_per_atom": -0.35, "structure_is_from": "our own calculations"}, {"formula": "YZn2", "space_group": "Imma", "share_of_atoms": 0.074, "formation_energy_eV_per_atom": -0.453, "structure_is_by_analogy": true}], "energy_above_that_mixture_meV_per_atom": -16}, "structure": {"cell": {"a": 5.089, "c": 4.024}, "sites": [["Y", "1a", 0, 0, 0], ["Ni", "2c", "1/3", "2/3", 0], ["Zn", "3g", 0.5, 0, 0.5]], "relaxed_in": "r²SCAN", "before_relaxation": {"source": "a calculated one from the Open Quantum Materials Database", "space_group": "P6/mmm", "cell": {"a": 5.139, "c": 4.07}, "sites": [["Y", "1a", 0, 0, 0], ["Ni", "2c", "1/3", "2/3", 0], ["Zn", "3g", 0.5, 0, 0.5]]}}, "notes_on_the_results": {"notes": ["The relaxed crystal is itself among the listed phases, one built by analogy with a form of LaNi₂Zn₃.", "No lower state came from starting with parallel or opposed spins. The first, coarse run had moments, which died in the relaxation."]}, "run_times": {"relaxation_and_ground_state": ["The learned potential PET-OMat, first guess at the structure, which DFT may not use (6 atoms): 9 s on 4 vCPUs (AMD EPYC).", "r²SCAN single point, 13 runs: from 7 s (6 atoms, 441 k-points, light settings) to 33 s (12 atoms, 216 k-points, spin-polarised, light settings) on 4 vCPUs (AMD EPYC), summing to 2.6 min.", "r²SCAN single point (12 atoms, 240 k-points, spin-polarised, light settings): 11 s on 16 vCPUs (AMD EPYC).", "r²SCAN relaxation, 2 runs (6 atoms, 576 k-points, spin-polarised): 10 s (5 steps) and 13 s (4 steps) on 16 vCPUs (AMD EPYC).", "r²SCAN single point with band energies (6 atoms, 640 k-points, bands at 209 k-points): 11 s on 4 vCPUs (AMD EPYC).", "Together these used 21 vCPU-minutes."]}}